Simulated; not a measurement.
{"formula": "Ag2Zn4Ga5", "space_group": "C2/m", "property": "optical response and colour of a metal", "method": {"name": "r²SCAN", "program": "dft", "known_error": "In our tests on 21 metals, its reflectance near 633 nm missed the measured one by 4 percentage points in the median, but by 19 to 28 in copper, TiN and AuAl₂, and in an earlier test by 38 in VN."}, "notes": ["The spectrum is that of independent particles, without local fields or spin–orbit coupling. The free electrons' damping isn't calculated, but taken as 0.1 eV. The transitions between bands are smeared by 0.1 eV, and their lifetimes, which would smooth peaks and dips, are left out.", "A reflectance is a flat surface's at normal incidence, and the colour is that of its mirror reflection in daylight. They and ε are means over polarisations. The film is free-standing and has that mean ε, and the sunlight is AM1.5G. The sphere is far smaller than the wavelength, and a value for a range is a mean over photon energy.", "The lowest plasmon is taken as the first energy at which ε₁ rises through zero with an ε₂ under 2, or under 5 if that zero is sharp. The strongest peak of energy loss can lie far higher. Over 8 eV ε₁ often grazes zero, so the plasmon can be many eV wide, and another zero could have counted. Its energy hasn't been tested against measurement."], "structure": {"cell": {"a": 16.628, "b": 4.78, "c": 4.87, "beta": 105.79}, "sites": [["Ag", "4i", 0.0877, 0, 0.6121], ["Zn", "4i", 0.1656, 0, 0.2022], ["Zn", "4i", 0.4766, 0, 0.2257], ["Ga", "2a", 0, 0, 0], ["Ga", "4i", 0.2566, 0, 0.833], ["Ga", "4i", 0.339, 0, 0.4417]], "relaxed_in": "r²SCAN", "starting_structure": "a calculated one from the Alexandria database"}, "values": {"unscreened_plasma_energy_of_free_electrons_eV": 6.05, "least_unscreened_plasma_energy_over_polarisations_eV": 4.56, "polarisation_of_plasmon_and_onset": "in the direction in which the crystal conducts best", "lowest_plasmon_eV": 12.5, "interband_onset_eV": null, "reflectance_percent": {"450 nm": 80, "550 nm": 80, "633 nm": 79, "650 nm": 79}, "permittivity_at_633_nm": {"ε1": -31, "ε2": 32}, "interband_ε2": {"0.5 eV": 221, "0.75 eV": 113, "1 eV": 77, "1.25 eV": 56, "1.5 eV": 46, "2 eV": 30, "3 eV": 11, "5 eV": 2.5}, "plasmonic_quality_−ε1/ε2_at_633_nm": 0.97, "colour_CIELAB": {"L*": 92, "a*": 0, "b*": 0, "C*": 0}, "sunlight_absorbed_by_an_opaque_piece_percent": 19, "daylight_through_a_10_nm_film_percent": 12, "width_of_hyperbolic_range_eV": 0.0, "absorption_of_a_small_sphere_in_water_um2_per_um3": {"400 to 700 nm": 6.4, "700 to 1350 nm": 1.7}, "mean_interband_ε2_from_800_to_2500_nm": 91}, "ground_state": {"method": "r²SCAN", "program": "dft", "energy_above_hull_meV_per_atom": 104, "magnetic_order": "none"}, "notes_on_the_results": {"notes": ["The free electrons' plasma energy is 6.05 eV (7.3 along b, 6.0 along c and 4.6 perpendicular to the bc plane). The plasmon is given for light polarised in the direction in which the crystal conducts best. With the transitions between bands, the lowest plasmon lies at 12.50 eV, where that polarisation's ε₁ rises through zero and ε₂, with the free electrons' part, is 0.66.", "For light polarised in the direction in which the crystal conducts best, the ε₂ of the transitions between bands is already over 1 at 0.3 eV, the lowest energy that is looked at, so no onset is given. A clear window, in which it stays under 1 just above the plasmon, is looked for only where the plasmon lies under 5 eV.", "At 633 nm, by axis, ε is −42 + 25i along b, −32 + 33i along c and −17 + 38i perpendicular to the bc plane. Depending on the polarisation, the reflectance runs from 73 to 86%, a contrast of 14 points by the unrounded values.", "The absorption of a small sphere of it in water has no strong, clear peak between 0.5 and 5 eV, but rises to 92 μm² per μm³ by 5 eV. The sphere's plasmon needs ε₁ near −3.5 and a small ε₂.", "From 0.93 eV to 1.07 eV, ε₁ is negative for one polarisation and positive for another. But to count as hyperbolic it has to be larger in size than ε₂ in both, and no such range is 0.05 eV wide. Within that stretch it comes nearest at 0.99 eV, where ε is −110 + 88i along b and 0.33 + 69i perpendicular to the bc plane."]}, "run_times": {"this_property": ["r²SCAN single point with independent-particle optics (11 atoms, 336 k-points, 84-point k-mesh for the optics, 133 bands, k·p interpolation between the k-points): 91 s on 16 vCPUs (Intel Xeon)."]}}